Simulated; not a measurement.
{"formula": "NiAl2O4", "space_group": "P4_122", "property": "pair of antisites", "of": {"defect": "Al and Ni on each other's sites", "charge": 0}, "method": {"name": "r²SCAN+U (U = 2.4 eV on Ni) supercell, relaxed in a fixed cell", "program": "dft", "known_error": "It wasn't checked against measurement; in our tests larger cells changed it by up to 0.52 eV, and may change it by more where the two atoms aren't neighbours or leave their sites."}, "notes": ["Two nearby atoms of unlike elements, from among Al and Ni, were exchanged in an antiferromagnetic supercell of 112 atoms that repeats every 11.4 Å, and all atoms were relaxed in the fixed cell.", "Only the neutral defect was calculated, though in a crystal with a gap a charged one may cost less.", "An element's sites are numbered in the order in which the structure lists them.", "The remaining notes are on the crystal's structure and ground state.", "In our tests on oxides of divalent Mn or Ni, the gap in r²SCAN with a U was mostly too narrow, by up to 1.8 eV.", "r²SCAN+U can choose the wrong magnetic order, or give one to a crystal that really has none."], "caution": "Some of these results are doubtful; see the notes after them.", "values": {"energy_to_exchange_two_nearby_atoms_eV": 0.47}, "structure": {"cell": {"a": 5.699, "c": 7.998}, "sites": [["Ni", "4a", 0, 0.247, 0], ["Al", "4b", 0.5, 0.2457, 0], ["Al", "4c", 0.2551, 0.2551, 0.375], ["O", "8d", 0.0103, 0.2671, 0.7428], ["O", "8d", 0.2662, 0.4915, 0.9883]], "relaxed_in": "r²SCAN+U (U = 2.4 eV on Ni)", "starting_structure": "a calculated one from the Open Quantum Materials Database"}, "ground_state": {"method": "r²SCAN+U", "program": "dft", "energy_above_hull_meV_per_atom": 0, "magnetic_order": "antiferromagnetic"}, "notes_on_the_results": {"notes": ["The cheapest pair is Al1–Ni (2.84 Å), whose exchange takes 0.47 eV.", "The mean distance to the atoms that were nearest to each site goes from 1.91 to 2.04 Å with Ni on Al1's site (6 O) and from 2.05 to 1.92 Å with Al on Ni's site (6 O).", "The exchanged atoms' moments: Ni +1.7 μB, against −1.7 on its own site. Each is counted in a sphere whose size follows the atom's shortest bond, so part of a change can come from that. It has a net moment of 4.00 μB. The crystal's gap in r²SCAN+U is 4.34 eV, and the swap leaves 1.0 electrons in it, about 0.4 eV above the valence band. Further filled levels lie up to about 0.2 eV above the valence band.", "With a U, electrons can settle in several states. Those beside the swap weren't fully searched, and no start moved an electron between atoms, so a lower state may have been missed.", "A learned potential (PET-OMat) gave DFT its first guesses, and found no other low minimum by pushing the atoms around this pair, leaving aside any in which it goes back. Also relaxed: Al1–Ni (2.85 Å), at the same energy; Al2–Ni (3.36 Å), 0.31 eV higher; Al2–Ni (3.33 Å), 0.33 eV higher."]}, "run_times": {"this_property": ["The learned potential PET-OMat, relaxations of a supercell with an antisite pair (112 atoms, 4 defect positions): 57 s on 16 vCPUs (Intel Xeon).", "r²SCAN+U relaxation in a fixed cell, 7 runs (112 atoms, 2×2×2 k-mesh, spin-polarised): from 49 s (3 steps) to 3.8 min (6 steps) on 16 vCPUs (Intel Xeon), summing to 14 min.", "r²SCAN+U single point, 7 runs (spin-polarised): from 30 s (56 atoms, 32 k-points) to 3.0 min (112 atoms, 2×2×2 k-mesh) on 16 vCPUs (Intel Xeon), summing to 14 min.", "r²SCAN+U single point (56 atoms, 16 k-points, spin-polarised): 68 s on 4 vCPUs (Intel Xeon).", "Together these used 7.6 vCPU-hours.", "Its runs, timed or not, include those on the perfect crystal."]}}